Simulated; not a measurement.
{"formula": "C4H6O6", "space_group": "P2_1", "property": "orbital make-up of the electronic states", "method": {"name": "r²SCAN+rVV10, with Löwdin's projections of the states", "program": "our DFT code", "known_error": "In our tests on 61 crystals, our DFT code and VASP agreed within 0.05 eV on a centre and 1 point on a share nine times in ten, but another choice of orbitals often changes a share by 10 to 60% of itself, and typically moves a centre by 0.1 eV, or by 0.3 for an early metal's d and 0.7 for a metal's p."}, "notes": ["Our DFT code projects the states on free atoms' orbitals, made orthogonal by Löwdin's method, and our own script averages over energy, so counts and shares are approximate.", "A shell's centre is the mean energy of the middle 80% of its filled states, over all its element's atoms, and its marks are the means around their 10% and 90% points. Its count includes its share of the bonds, so a formally empty shell has one too.", "What a shell has below the lowest energy that is counted, as in the 2s bands of N, O and F, is left out, so its count can be short.", "Energies are from the valence-band top, and states are counted down to −12 eV. A shell may have gaps between its marks, so its centre is a mean and needn't be a level. Weight in a distant band can pull a mark far out, and the centre too.", "The shares of the highest filled and the lowest empty state are means over any states that are degenerate with them. Those within 0.3 eV can differ, since a flatter band nearby can outweigh that state.", "The rest of the states lies in shells that aren't named, such as most elements' outer s, or in no orbital, as between the atoms.", "The remaining notes are on the crystal's structure and ground state.", "In a crystal of molecules, the gap in r²SCAN+rVV10 was typically 35 to 45% narrower than by G₀W₀ in our tests."], "caution": "The crystal's structure or ground state is in some doubt; see the notes after the results.", "values": {"filled_shells": {"C 2p": {"electrons_per_atom": 2.1, "centre_eV": -5.65, "lower_mark_eV": -8.4, "upper_mark_eV": -1.7}, "H 1s": {"electrons_per_atom": 0.5, "centre_eV": -6.32, "lower_mark_eV": -9.8, "upper_mark_eV": -2.0}, "O 2p": {"electrons_per_atom": 4.6, "centre_eV": -3.77, "lower_mark_eV": -8.2, "upper_mark_eV": -0.9}}, "shares_within_0.3_eV_of_the_valence_band_top_percent": {"O 2p": 76, "C 2p": 18, "H 1s": 3, "the rest": 4}, "shares_within_0.3_eV_of_the_conduction_band_bottom_percent": {"C 2p": 53, "O 2p": 35, "H 1s": 6, "the rest": 7}, "shares_of_the_highest_filled_state_percent": {"O 2p": 75, "C 2p": 19, "H 1s": 2, "the rest": 4}, "shares_of_the_lowest_empty_state_percent": {"C 2p": 54, "O 2p": 35, "H 1s": 5, "the rest": 6}}, "structure": {"cell": {"a": 6.09, "b": 5.777, "c": 7.648, "beta": 100.59}, "sites": [["C", "2a", 0.1799, 0, 0.1992], ["C", "2a", 0.1905, 0.7545, 0.4616], ["C", "2a", 0.247, 0.0295, 0.0191], ["C", "2a", 0.2853, 0.7779, 0.2928], ["H", "2a", -0.0016, 0.9802, 0.174], ["H", "2a", 0.0992, 0.2184, 0.4638], ["H", "2a", 0.2308, 0.6279, 0.2078], ["H", "2a", 0.2291, 0.8507, 0.8009], ["H", "2a", 0.396, 0.2079, 0.3499], ["H", "2a", 0.4192, 0.2536, 0.7659], ["O", "2a", 0.0256, 0.2233, 0.5729], ["O", "2a", 0.1775, 0.8511, 0.9172], ["O", "2a", 0.2334, 0.196, 0.3084], ["O", "2a", 0.3045, 0.7737, 0.6105], ["O", "2a", 0.3478, 0.1965, 0.9775], ["O", "2a", 0.4831, 0.2962, 0.6618]], "relaxed_in": "r²SCAN+rVV10", "starting_structure": "a measured one from the Crystallography Open Database"}, "ground_state": {"method": "r²SCAN+rVV10", "program": "our DFT code", "energy_above_hull_meV_per_atom": 133, "magnetic_order": "none"}, "notes_on_the_results": {"notes": ["The remaining notes are on the crystal's structure and ground state.", "Another structure of this formula, a measured one (COD 2012731) in space group P-1, lies 8 meV per atom below the crystal."]}, "run_times": {"this_property": ["Our DFT code, r²SCAN+rVV10 single point with density of states (32 atoms, 100 k-points, 800-point k-mesh for the density of states): 1.7 min on 16 vCPUs (Intel Xeon)."]}}